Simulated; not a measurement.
{"formula": "Li2La2Ti3O10", "space_group": "I4/mmm", "property": "band gap under pressure", "method": {"name": "r²SCAN, from cells of slightly less and more volume with the shape and atoms relaxed, at 0 K", "program": "dft", "known_error": "In our tests of r²SCAN on nine mostly stiff crystals without moments, the gap's dE/d ln V was on average 1.0 eV from the measured one and its dE/dP 7 meV per GPa, though a soft crystal's error per GPa can be many times that."}, "notes": ["The remaining notes are on the crystal's structure and ground state.", "The gap in r²SCAN is typically 20 to 30% too narrow, by our tests."], "caution": "Some of these results are doubtful; see the notes after them.", "structure": {"cell": {"a": 3.851, "c": 26.351}, "sites": [["Li", "4d", 0, 0.5, 0.25], ["La", "4e", 0, 0, 0.4183], ["Ti", "2a", 0, 0, 0], ["Ti", "4e", 0, 0, 0.1591], ["O", "4c", 0, 0.5, 0], ["O", "4e", 0, 0, 0.0731], ["O", "4e", 0, 0, 0.2261], ["O", "8g", 0, 0.5, 0.144]], "relaxed_in": "r²SCAN", "starting_structure": "a calculated one from the Materials Project"}, "values": {"gap_slope_with_pressure_meV_per_GPa": null, "gap_slope_with_log_volume_eV": null, "least_direct_gap_slope_with_log_volume_eV": 0.77, "hydrostatic_bulk_modulus_GPa": 117}, "ground_state": {"method": "r²SCAN", "program": "dft", "energy_above_hull_meV_per_atom": 15, "band_gap_eV": 2.57, "magnetic_order": "none"}, "notes_on_the_results": {"notes": ["With 2% less and more volume (steps of 0.02 in ln V), and the shape and atoms relaxed, the pressure changes by +2.37 and −2.32 GPa, which is a bulk modulus of 117 GPa. Each 1% of volume changes a by 0.11% and c by 0.77%.", "The r²SCAN gap changes by −23 meV when squeezed and by −22 meV when stretched. Those make no single slope. The squeezed side alone gives a dE/d ln V of 1.16 eV and the stretched side −1.08, and neither counts as a result.", "The least direct gap changes by −15 meV when squeezed and by +16 meV when stretched, so its dE/d ln V is 0.77 eV and its dE/dP is −6.6 meV per GPa.", "A slope of under 1 eV in the volume is within the method's error, so even its sign is unsure."]}, "run_times": {"this_property": ["r²SCAN relaxation in a fixed cell, 5 runs (17 atoms, 200 k-points): from 10 s (2 steps) to 19 s (6 steps) on 16 vCPUs (AMD EPYC), summing to 69 s.", "r²SCAN single point with band energies, 3 runs (17 atoms, 49 k-points, bands at 29 k-points): 9 to 14 s each on 4 vCPUs (AMD EPYC), summing to 32 s.", "Together these used 21 vCPU-minutes."]}}